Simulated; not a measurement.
{"formula": "LiAgTeCl6", "space_group": "P-31c", "property": "electric field gradients and quadrupole couplings", "method": {"name": "r²SCAN+rVV10", "program": "dft", "known_error": "In our tests on 74 crystals, 83 quadrupole couplings of various elements lay typically 10% from the measured ones, and within 25% four times in five, though small ones can be far off."}, "notes": ["The gradients are for atoms at rest. Vzz is the tensor's principal value of largest size. A coupling is the size of eQVzz/h, for the isotope's tabulated quadrupole moment Q (Stone, IAEA, INDC(NDS)-0833, 2021).", "Spin–orbit coupling is left out, which can move the gradients at and beside Te. In our tests it moved some heavy elements' by next to nothing, and Bi's in Bi₂Se₃ by over half.", "The remaining notes are on the crystal's structure and ground state.", "r²SCAN+rVV10 puts Cu's and Ag's filled d levels too high, so such a compound's gap is typically 1 to 2 eV too narrow, and can close.", "With spin–orbit coupling a gap in r²SCAN+rVV10 is usually too narrow, so it needn't be nearer the real one than the gap without."], "values": {"sites": {"Li": {"Vzz_1e21_V_per_m2": -0.009, "asymmetry": 0.0, "isotope": "7Li", "quadrupole_coupling_size_MHz": 0.0088, "highest_NQR_line_MHz": 0.0044}, "Ag": {"Vzz_1e21_V_per_m2": -0.99, "asymmetry": 0.0}, "Te": {"Vzz_1e21_V_per_m2": 0.89, "asymmetry": 0.0}, "Cl": {"Vzz_1e21_V_per_m2": 16.9, "asymmetry": 0.42, "Vzz_axis": "towards a neighbouring Te", "isotope": "35Cl", "quadrupole_coupling_size_MHz": 33.3, "highest_NQR_line_MHz": 17.1}}}, "structure": {"cell": {"a": 6.435, "c": 11.926}, "sites": [["Li", "2c", "1/3", "2/3", 0.25], ["Ag", "2b", 0, 0, 0], ["Te", "2d", "2/3", "1/3", 0.25], ["Cl", "12i", -0.0023, 0.348, 0.628]], "relaxed_in": "r²SCAN+rVV10", "starting_structure": "a calculated one from the Alexandria database"}, "ground_state": {"method": "r²SCAN+rVV10", "program": "dft", "energy_above_hull_meV_per_atom": 13, "magnetic_order": "none"}, "notes_on_the_results": {"notes": ["By Löwdin's projections, Cl's p orbital along the axis of Vzz holds 1.62 electrons, and the two across it 1.93 each on average. These counts move charge from anions to cations, so they compare only between sites with like neighbours, and to about 0.03 electron. In our tests such counts followed large changes of a gradient, but not always those of about 10%."]}, "run_times": {"this_property": ["r²SCAN+rVV10 single point with electric field gradients (18 atoms, 144 k-points): 8 s on 16 vCPUs (Intel Xeon).", "r²SCAN+rVV10 single point (18 atoms, 144 k-points): 7 s on 16 vCPUs (AMD EPYC).", "Together these used 4.0 vCPU-minutes."]}}